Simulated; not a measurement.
{"formula": "FeRuRh4", "space_group": "Pmmm", "property": "electric field gradients and quadrupole couplings", "method": {"name": "r²SCAN", "program": "dft", "known_error": "In our tests on 74 crystals, none a known magnet or with a U, 83 quadrupole couplings lay typically 10% from the measured ones, but small ones can be far off, and in four salts with nearly degenerate d orbitals Fe's Mössbauer splittings were mostly 1.6 to 3 times too large."}, "notes": ["The gradients are for atoms at rest. Vzz is the tensor's principal value of largest size. A coupling is the size of eQVzz/h, for the isotope's tabulated quadrupole moment Q (Stone, IAEA, INDC(NDS)-0833, 2021). A site's number counts its element's sites in the structure's order.", "The remaining notes are on the crystal's structure and ground state.", "r²SCAN puts the magnetic metals Cr, Fe and Co too low in energy beside many of their compounds, so one that has been made can seem unstable, most of all where that element is among its competing phases.", "A non-collinear magnetic order, of which none was calculated, may be lower.", "r²SCAN can give a metal moments that are too large, or that the real one lacks, and can choose the wrong order."], "caution": "Some of these results are doubtful; see the notes after them.", "structure": {"cell": {"a": 2.686, "b": 3.745, "c": 8.059}, "sites": [["Fe", "1a", 0, 0, 0], ["Ru", "1h", 0.5, 0.5, 0.5], ["Rh", "2q", 0, 0, 0.3351], ["Rh", "2t", 0.5, 0.5, 0.1625]], "relaxed_in": "r²SCAN", "starting_structure": "a calculated one from the Alexandria database"}, "values": {"sites": {"Fe": {"Vzz_1e21_V_per_m2": 1.51, "asymmetry": 0.28}, "Ru": {"Vzz_1e21_V_per_m2": 2.28, "asymmetry": 0.98, "isotope": "101Ru", "quadrupole_coupling_size_MHz": 25.4, "highest_NQR_line_MHz": 6.74}, "Rh1": {"Vzz_1e21_V_per_m2": -1.55, "asymmetry": 0.21}, "Rh2": {"Vzz_1e21_V_per_m2": 0.39, "asymmetry": 0.2}}}, "ground_state": {"method": "r²SCAN", "program": "dft", "energy_above_hull_meV_per_atom": 78, "magnetic_order": "antiferromagnetic"}, "notes_on_the_results": {"notes": ["By Löwdin's projections, Ru's d orbitals hold 7.18 electrons, and dxy + dx²−y² − (dxz + dyz)/2 − dz² is +0.07, with z along the axis of Vzz. These counts move charge from anions to cations, so they compare only between sites with like neighbours, and to about 0.03 electron. A positive imbalance makes Vzz more positive, but uneven p orbitals, which aren't counted, often outweigh it.", "At Fe, Rh1 and Rh2, a coarser mesh of k-points may change the gradient by up to a quarter, or by 0.04 × 10²¹ V/m² where it is small.", "The gradients are those of the magnetic state, whose order, uneven filling of the orbitals or slight distortion can give a site a gradient or an asymmetry that the structure's symmetry forbids. Where it makes a site's atoms differ, the largest is given. Vzz runs from +0.25 to +0.39 at Rh2. An NQR line leaves out the hyperfine field of that order, which would split it.", "Where the asymmetry is near 1, Vzz's sign and axis say little."]}, "run_times": {"this_property": ["r²SCAN single point with electric field gradients, 2 runs (24 atoms, spin-polarised): 78 s (280 k-points) and 2.4 min (576 k-points) on 16 vCPUs (AMD EPYC).", "r²SCAN single point (24 atoms, 336 k-points, spin-polarised): 92 s on 16 vCPUs (AMD EPYC).", "Together these used 84 vCPU-minutes."]}}